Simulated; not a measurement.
{"formula": "MgSnO3", "space_group": "R3c", "property": "Mössbauer parameters", "of": {"nucleus": "119Sn"}, "method": {"name": "r²SCAN", "program": "dft", "known_error": "In our tests its isomer shifts missed 27 measured ones by 0.12 mm/s on average, and its splittings were typically a quarter off, and too large for tin(II)."}, "notes": ["The parameters are for atoms at rest. The splitting has the sign of eQVzz, for the excited nucleus's tabulated quadrupole moment Q of −132 mb (Stone, IAEA, INDC(NDS)-0833, 2021).", "The isomer shift is against CaSnO₃ or SnO₂, from the density at the nucleus by a straight line that is fitted to measured shifts. How well it ranks similar crystals hasn't been tested.", "Spin–orbit coupling is left out, which can move the gradients at and beside Sn. In our tests it moved some heavy elements' by next to nothing, and Bi's in Bi₂Se₃ by over half.", "The remaining notes are on the crystal's structure and ground state.", "The gap in r²SCAN is typically 20 to 30% too narrow, by our tests."], "values": {"sites": {"Sn": {"isomer_shift_mm_per_s": 0.15, "quadrupole_splitting_mm_per_s": -0.21, "Vzz_1e21_V_per_m2": 2.49, "asymmetry": 0, "Vzz_axis": "along c"}}}, "structure": {"cell": {"a": 5.239, "c": 14.04}, "sites": [["Mg", "6a", 0, 0, 0], ["Sn", "6a", 0, 0, 0.209], ["O", "18b", 0.0355, 0.3634, 0.2741]], "relaxed_in": "r²SCAN", "starting_structure": "a calculated one from the Alexandria database"}, "ground_state": {"method": "r²SCAN", "program": "dft", "energy_above_hull_meV_per_atom": 6, "magnetic_order": "none"}, "notes_on_the_results": {"notes": ["By Löwdin's projections, Sn's valence shell holds 0.84 s and 1.53 p electrons, of which the p orbital along the axis of Vzz holds 0.51 electrons, and the two across it 0.51 each on average. These counts move charge from anions to cations, so they compare only between sites with like neighbours, and to about 0.03 electron. So small an imbalance says little about the gradient. In a few test crystals an s electron was worth about +3.6 mm/s of shift, and a p electron −0.4."]}, "run_times": {"this_property": ["r²SCAN single point with electric field gradients (10 atoms, 7×7×7 k-mesh): 10 s on 4 vCPUs (Intel Xeon).", "r²SCAN single point (10 atoms, 7×7×7 k-mesh): 12 s on 4 vCPUs (Intel Xeon).", "Together these used 88 vCPU-seconds."]}}